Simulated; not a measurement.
{"formula": "Zr2VCo3", "space_group": "P6_3/mmc", "property": "magnetic moments under pressure", "method": {"name": "r²SCAN, from cells of slightly less and more volume with the shape and atoms relaxed, at 0 K", "program": "dft", "known_error": "In our tests of r²SCAN on three strongly magnetic metals, the net moment's fall with pressure was within 12% of the measured one in two of them, but three times too small in YFe₂, and in 29 crystals whose d ln m/d ln V was 1 or more, another meta-GGA found no magnetic order in half, and typically differed by a factor of two in the rest."}, "notes": ["The remaining notes are on the crystal's structure and ground state.", "r²SCAN puts the magnetic metals Cr, Fe and Co too low in energy beside many of their compounds, so one that has been made can seem unstable, most of all where that element is among its competing phases."], "caution": "Some of these results are doubtful; see the notes after them.", "structure": {"cell": {"a": 5.079, "c": 7.618}, "sites": [["Zr", "4f", "1/3", "2/3", 0.0595], ["V", "2a", 0, 0, 0], ["Co", "6h", 0.8306, 0.6612, 0.25]], "relaxed_in": "r²SCAN", "starting_structure": "a calculated one from the Alexandria database"}, "values": {"log_moment_slope_with_log_volume": 17.2, "hydrostatic_bulk_modulus_GPa": 147}, "ground_state": {"method": "r²SCAN", "program": "dft", "energy_above_hull_meV_per_atom": 62, "magnetic_order": "antiferromagnetic", "kind_of_order_is_decided_in_this_method": false}, "notes_on_the_results": {"notes": ["With 2% less and more volume (steps of 0.02 in ln V), and the shape and atoms relaxed, in the same magnetic order, the pressure changes by +3.15 and −2.75 GPa, which is a bulk modulus of 147 GPa. Each 1% of volume changes a by 0.36% and c by 0.28%.", "The integral of the spin density's size, which is 0.36 μB per atom, changes by −35.40% when squeezed and by +33.53% when stretched, so d ln m/d ln V is 17.23.", "Its elastic constants didn't settle whether the structure is mechanically stable, and these results are for it with its symmetry kept.", "The remaining notes are on the crystal's structure and ground state.", "Another structure of this formula, one from the Materials Project in space group R-3m, lies 10 meV per atom below the crystal.", "The magnetic order is undecided, since the lowest states are too close to rank with confidence. DFT often gives a metal weak moments that the real one lacks, so this one's may not be real."]}, "run_times": {"this_property": ["r²SCAN relaxation in a fixed cell, 10 runs (24 atoms, 280 k-points, spin-polarised): from 83 s (2 steps) to 3.3 min (3 steps) on 16 vCPUs (AMD EPYC), summing to 23 min."]}}